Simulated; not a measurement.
{"material": "amorphous Hf₅₃Ta₃₀Ti₁₇ oxide", "family": "amorphous high-κ oxides", "design": {"base": "Hf", "second": "Ta", "second_percent": 30, "third": "Ti", "third_percent": 17, "fourth": null, "fourth_percent": 0, "nitrogen": 0}, "nominal_atomic_percent": {"Hf": 16.83, "O": 68.25, "Ta": 9.52, "Ti": 5.4}, "method": "One cell of this glass, which learned potentials quenched from the melt and DFT then relaxed. One cell's values scatter about the glass's. Springs kept the hot anions from pairing. So fast a quench leaves more disorder than a real glass has, and the composition may really crystallise or unmix. VASP then calculated the cells in r²SCAN+rVV10 at one k-point, without spin. A cell counts as relaxed if no force is over 0.15 eV/Å. A learned potential proposes how the ions follow a strain or a field, and directions in which it slides are pinned. That can leave one cell's modulus a fifth too high. The moduli are Voigt's averages, an upper bound. Neighbours are counted within 1.32 times the cation's usual distance to its three nearest anions, and their means are over the cations. The mean bond length averages each kind of bond's median. The formation energy is from the elements' crystals and molecules, whose runs had their own cutoff and k-meshes, with no correction. The electrons' responses are plain r²SCAN's. The spectrum is of independent electrons on a finer mesh, with the empty bands raised by HSE06's shift. Tauc's line is fitted where α is 30,000 to 200,000 per cm, and no gap is given where it ends well below the cells' lowest transitions. The index is at 633 nm, from ε∞ in a finite field, with that spectrum's dispersion.", "check_against_measurements": {"summary": "Against measurements on dense films and bulk glasses of oxides and oxynitrides, this method's mean error, and its root-mean-square error in a change, were: density 1% low and 5% (45 cases); Young's modulus 18% low and 21% (29 cases); index 1% high and 3% (34 cases); dielectric constant κ 3% low and 37% (76 cases); Tauc gap 13% low and 23% (31 cases, and 1 with no value). Over amorphous materials of all sorts, they were 1% high and 2% for 50 bond lengths, and 1% high and 13% for 53 coordination numbers. No formation energy or thermal conductivity was compared.", "properties": {"density": {"bar": "met", "least_change_taken_as_resolved": "12%"}, "Young's modulus": {"bar": "missed, with an error in a change of 21% (23% among films), against a bar of 11% and 64% for predicting no change", "least_change_taken_as_resolved": "26%"}, "refractive index": {"bar": "missed, with an error in a change of 4.1% among films, against a bar of 3.5% and 19% for predicting no change", "least_change_taken_as_resolved": "7%"}, "dielectric constant κ": {"bar": "missed, with an error in a change of 37% (45% among films), against a bar of 15% and 90% for predicting no change", "least_change_taken_as_resolved": "57%"}, "Tauc gap": {"bar": "missed, with an error in a change of 23%, against a bar of 9% and 39% for predicting no change", "least_change_taken_as_resolved": "26%"}, "mean bond length": {"bar": "missed, with an error in a change of 2.7% among films, against a bar of 2% and 22% for predicting no change", "least_change_taken_as_resolved": "4%"}, "mean coordination number": {"bar": "missed, with an error in a change of 13% (15% among films), against a bar of 10% and 69% for predicting no change", "least_change_taken_as_resolved": "17%"}}}, "atoms_in_the_cell": {"Hf": 17, "O": 71, "Ta": 10, "Ti": 6}, "density_g_per_cm3": 8.351, "youngs_modulus_gpa": 118.888, "mean_coordination": 6.364, "mean_bond_length_angstrom": 2.058, "formation_energy_ev_per_atom": -3.432, "static_dielectric_constant": 22.811, "refractive_index": 2.204, "tauc_gap_ev": 4.256, "bulk_modulus_gpa": 128.636, "shear_modulus_gpa": 44.165, "electronic_dielectric_constant": 4.672, "hse06_gap_between_levels_at_gamma_ev": 4.435, "failures": [], "structure_from_the_learned_potential": {"cubic_cell_side_angstrom": 10.797, "positions_angstrom": {"Hf": [[6.815, 7.705, 7.539], [8.509, 6.901, 1.12], [8.286, 1.759, 8.115], [7.363, 9.984, 2.545], [3.641, 0.042, 6.61], [1.382, 8.466, 5.929], [7.754, 2.2, 0.53], [10.614, 4.597, 3.022], [2.661, 0.8, 3.678], [9.33, 7.319, 4.588], [6.658, 9.795, 10.076], [3.475, 8.471, 9.333], [4.163, 0.596, 0.584], [2.645, 3.558, 0.899], [2.018, 4.078, 5.964], [7.32, 4.819, 8.727], [5.495, 2.706, 5.517]], "O": [[1.433, 7.406, 9.52], [1.057, 5.679, 6.981], [7.852, 5.835, 10.32], [4.402, 1.115, 4.792], [0.931, 2.432, 10.14], [0.233, 3.318, 6.622], [3.157, 1.882, 1.971], [1.696, 8.783, 1.586], [8.342, 6.194, 7.547], [0.706, 0.502, 3.11], [9.828, 2.901, 3.611], [8.016, 8.667, 5.992], [8.944, 3.009, 9.768], [10.381, 5.81, 0.487], [5.395, 7.252, 6.037], [5.885, 4.258, 6.864], [4.996, 5.898, 3.776], [3.758, 2.499, 10.345], [9.812, 1.109, 5.368], [4.616, 9.367, 0.159], [6.371, 3.396, 3.856], [10.314, 1.391, 8.204], [0.036, 0.153, 0.475], [5.145, 0.557, 9.425], [2.558, 10.553, 10.169], [6.968, 5.833, 2.081], [2.894, 9.15, 7.511], [10.738, 9.748, 8.992], [1.927, 1.949, 5.342], [7.819, 0.686, 9.803], [2.947, 6.241, 5.572], [8.48, 10.698, 7.222], [9.995, 5.403, 5.148], [1.567, 6.05, 2.236], [3.853, 4.623, 2.094], [6.938, 1.614, 6.497], [10.266, 8.162, 0.962], [4.308, 1.931, 7.201], [3.118, 4.393, 7.777], [1.953, 0.814, 7.792], [0.255, 10.052, 6.458], [3.658, 10.326, 2.35], [6.189, 9.408, 4.301], [7.914, 8.037, 3.166], [1.897, 4.992, 10.429], [10.627, 4.914, 8.902], [5.821, 6.09, 8.352], [5.482, 8.575, 8.84], [9.108, 3.71, 1.226], [5.556, 8.1, 2.303], [1.602, 4.507, 4.068], [6.165, 0.353, 1.102], [6.534, 2.916, 9.112], [3.448, 6.707, 8.243], [3.199, 7.639, 3.446], [6.133, 3.271, 1.063], [0.779, 3.545, 1.543], [0.411, 8.042, 4.315], [8.056, 8.757, 8.771], [9.518, 6.242, 2.834], [8.599, 3.718, 7.381], [5.549, 10.107, 6.726], [9.426, 9.895, 2.918], [2.549, 10.034, 5.075], [10.348, 7.683, 6.8], [3.974, 4.065, 5.335], [8.495, 1.094, 1.928], [7.622, 8.82, 0.723], [7.666, 0.552, 4.142], [3.248, 7.284, 0.406], [7.505, 6.305, 4.878]], "Ta": [[7.136, 10.494, 5.778], [3.784, 8.472, 1.845], [9.922, 5.099, 7.036], [1.119, 7.066, 0.682], [0.898, 0.542, 9.588], [4.48, 5.609, 6.835], [5.81, 4.476, 2.469], [0.455, 1.313, 6.507], [10.455, 3.917, 10.638], [6.222, 7.377, 4.117]], "Ti": [[9.613, 1.15, 3.525], [0.108, 9.814, 1.847], [3.024, 5.845, 3.67], [1.856, 5.722, 8.702], [4.847, 2.226, 8.882], [9.646, 9.199, 7.676]]}}, "structure_relaxed_by_dft": {"cubic_cell_side_angstrom": 10.761, "positions_angstrom": {"Hf": [[6.773, 7.744, 7.439], [8.451, 6.872, 1.115], [8.296, 1.751, 8.121], [7.334, 9.94, 2.514], [3.664, 0.011, 6.578], [1.434, 8.387, 5.889], [7.734, 2.185, 0.541], [10.514, 4.553, 3.075], [2.653, 0.785, 3.656], [9.319, 7.349, 4.523], [6.652, 9.753, 10.013], [3.462, 8.454, 9.309], [4.172, 0.61, 0.563], [2.6, 3.506, 0.853], [1.995, 4.048, 5.95], [7.232, 4.829, 8.67], [5.469, 2.703, 5.533]], "O": [[1.413, 7.401, 9.463], [1.032, 5.656, 6.944], [7.748, 5.789, 10.301], [4.397, 1.118, 4.775], [1.008, 2.443, 10.159], [0.197, 3.289, 6.557], [3.105, 1.864, 1.936], [1.699, 8.778, 1.547], [8.305, 6.196, 7.522], [0.697, 0.493, 3.136], [9.732, 2.869, 3.647], [8.105, 8.688, 5.959], [9.008, 2.906, 9.782], [10.292, 5.828, 0.434], [5.342, 7.217, 5.963], [5.778, 4.175, 6.997], [4.932, 5.86, 3.758], [3.794, 2.515, 10.281], [9.715, 1.053, 5.389], [4.621, 9.347, 0.144], [6.336, 3.42, 3.882], [10.332, 1.392, 8.189], [0.098, 0.139, 0.497], [5.167, 0.573, 9.367], [2.593, 10.508, 10.093], [6.887, 5.857, 2.121], [2.905, 9.087, 7.455], [10.722, 9.716, 8.972], [1.929, 1.937, 5.315], [7.823, 0.661, 9.785], [2.892, 6.242, 5.555], [8.467, 10.666, 7.249], [9.951, 5.401, 5.112], [1.553, 6.081, 2.228], [3.791, 4.578, 2.085], [6.922, 1.62, 6.507], [10.214, 8.145, 0.99], [4.276, 1.897, 7.172], [3.033, 4.369, 7.781], [1.958, 0.775, 7.743], [0.273, 9.992, 6.423], [3.671, 10.31, 2.335], [6.236, 9.341, 4.306], [7.891, 7.985, 3.087], [1.839, 5.029, 10.443], [10.606, 4.861, 8.858], [5.798, 6.154, 8.27], [5.443, 8.576, 8.77], [9.043, 3.732, 1.264], [5.559, 8.145, 2.267], [1.584, 4.494, 4.055], [6.162, 0.37, 1.089], [6.587, 2.892, 9.179], [3.42, 6.67, 8.214], [3.21, 7.638, 3.436], [6.092, 3.23, 1.09], [0.752, 3.571, 1.576], [0.464, 7.996, 4.262], [8.024, 8.711, 8.72], [9.478, 6.215, 2.806], [8.548, 3.715, 7.404], [5.603, 10.039, 6.69], [9.398, 9.817, 3.027], [2.562, 9.979, 5.043], [10.35, 7.638, 6.76], [3.968, 4.085, 5.363], [8.529, 1.015, 1.878], [7.611, 8.8, 0.706], [7.581, 0.614, 4.083], [3.242, 7.261, 0.379], [7.498, 6.336, 4.896]], "Ta": [[7.179, 10.496, 5.746], [3.771, 8.459, 1.821], [9.859, 5.096, 7.001], [1.096, 7.044, 0.651], [0.909, 0.542, 9.556], [4.426, 5.632, 6.824], [5.748, 4.454, 2.469], [0.464, 1.274, 6.466], [10.416, 3.913, 10.636], [6.199, 7.328, 4.039]], "Ti": [[9.549, 1.113, 3.544], [0.094, 9.754, 1.874], [2.968, 5.831, 3.62], [1.812, 5.676, 8.665], [4.886, 2.245, 8.827], [9.641, 9.15, 7.637]]}}, "run_times": ["melt and quench on the learned potential PET-MAD-S 1.6 (with VASP's single points, to correct its pressure), 6 runs (97 to 104 atoms): 6,813 to 10,330 s each on 4 vCPUs (AMD EPYC, Intel Xeon).", "r²SCAN+rVV10 relaxation in VASP, 6 runs (97 to 104 atoms): 703 to 1,590 s each on 16 vCPUs (AMD EPYC).", "r²SCAN response to a field in VASP, 4 runs (97 to 104 atoms): 1,321 to 2,074 s each on 16 vCPUs (AMD EPYC, Intel Xeon).", "r²SCAN+rVV10 force constants in VASP, 4 runs (97 to 104 atoms): 611 to 1,271 s each on 16 vCPUs (AMD EPYC, Intel Xeon).", "r²SCAN+rVV10 elastic constants in VASP, 6 runs (97 to 104 atoms): 944 to 2,482 s each on 16 vCPUs (AMD EPYC, Intel Xeon).", "HSE06 levels in VASP, 4 runs (97 to 104 atoms): 312 to 400 s each on 16 vCPUs (AMD EPYC).", "r²SCAN optical spectrum in VASP, 4 runs (97 to 104 atoms): 595 to 2,404 s each on 16 vCPUs (AMD EPYC)."]}